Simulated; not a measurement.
{"material": "amorphous Ge₄₆Te₅₄ oxide", "family": "optical oxide films and glasses", "design": {"base": "Te", "second": "Ge", "second_percent": 46, "third": null, "third_percent": 0, "fourth": null, "fourth_percent": 0}, "nominal_atomic_percent": {"Ge": 15.33, "O": 66.67, "Te": 18.0}, "method": "One cell of this glass, which learned potentials quenched from the melt and DFT then relaxed. One cell's values scatter about the glass's. Springs kept the hot anions from pairing. So fast a quench leaves more disorder than a real glass has, and the composition may really crystallise or unmix. VASP then calculated the cells in r²SCAN+rVV10 at one k-point, without spin. A cell counts as relaxed if no force is over 0.15 eV/Å. A learned potential proposes how the ions follow a strain or a field, and directions in which it slides are pinned. That can leave one cell's modulus a fifth too high. The moduli are Voigt's averages, an upper bound. Neighbours are counted within 1.32 times the cation's usual distance to its three nearest anions, and their means are over the cations. The mean bond length averages each kind of bond's median. The formation energy is from the elements' crystals and molecules, whose runs had their own cutoff and k-meshes, with no correction. The electrons' responses are plain r²SCAN's. The spectrum is of independent electrons on a finer mesh, with the empty bands raised by HSE06's shift. Tauc's line is fitted where α is 30,000 to 200,000 per cm, and no gap is given where it ends well below the cells' lowest transitions. The index is at 633 nm, from ε∞ in a finite field, with that spectrum's dispersion.", "check_against_measurements": {"summary": "Against measurements on dense films and bulk glasses of oxides and oxynitrides, this method's mean error, and its root-mean-square error in a change, were: density 1% low and 5% (45 cases); Young's modulus 18% low and 21% (29 cases); index 1% high and 3% (34 cases); dielectric constant κ 3% low and 37% (76 cases); Tauc gap 13% low and 23% (31 cases, and 1 with no value). Over amorphous materials of all sorts, they were 1% high and 2% for 50 bond lengths, and 1% high and 13% for 53 coordination numbers. No formation energy or thermal conductivity was compared.", "properties": {"density": {"bar": "met", "least_change_taken_as_resolved": "12%"}, "Young's modulus": {"bar": "missed, with an error in a change of 21% (23% among films), against a bar of 11% and 64% for predicting no change", "least_change_taken_as_resolved": "26%"}, "refractive index": {"bar": "missed, with an error in a change of 4.1% among films, against a bar of 3.5% and 19% for predicting no change", "least_change_taken_as_resolved": "7%"}, "dielectric constant κ": {"bar": "missed, with an error in a change of 37% (45% among films), against a bar of 15% and 90% for predicting no change", "least_change_taken_as_resolved": "57%"}, "Tauc gap": {"bar": "missed, with an error in a change of 23%, against a bar of 9% and 39% for predicting no change", "least_change_taken_as_resolved": "26%"}, "mean bond length": {"bar": "missed, with an error in a change of 2.7% among films, against a bar of 2% and 22% for predicting no change", "least_change_taken_as_resolved": "4%"}, "mean coordination number": {"bar": "missed, with an error in a change of 13% (15% among films), against a bar of 10% and 69% for predicting no change", "least_change_taken_as_resolved": "17%"}}}, "atoms_in_the_cell": {"Ge": 15, "O": 66, "Te": 18}, "density_g_per_cm3": 4.936, "youngs_modulus_gpa": 44.654, "mean_coordination": 4.152, "mean_bond_length_angstrom": 1.865, "formation_energy_ev_per_atom": -1.364, "static_dielectric_constant": 12.556, "refractive_index": 1.965, "tauc_gap_ev": 3.866, "bulk_modulus_gpa": 29.133, "shear_modulus_gpa": 17.94, "electronic_dielectric_constant": 3.691, "hse06_gap_between_levels_at_gamma_ev": 3.965, "failures": [], "structure_from_the_learned_potential": {"cubic_cell_side_angstrom": 11.307, "positions_angstrom": {"Ge": [[10.375, 10.609, 1.378], [5.77, 9.028, 8.685], [0.281, 11.154, 7.593], [3.279, 4.618, 5.425], [2.952, 7.626, 5.324], [6.982, 4.149, 9.722], [2.783, 9.243, 8.029], [5.686, 6.84, 10.855], [7.522, 7.634, 2.015], [5.757, 1.46, 10.793], [9.057, 3.02, 0.198], [10.133, 7.295, 3.996], [6.864, 6.232, 7.748], [10.202, 0.972, 10.017], [0.74, 5.922, 1.799]], "O": [[3.854, 4.005, 1.516], [10.3, 8.857, 1.177], [5.957, 8.515, 10.33], [3.559, 10.212, 3.828], [4.294, 9.961, 8.509], [6.602, 11.243, 11.075], [3.65, 0.768, 6.078], [2.975, 8.664, 11.057], [4.763, 4.106, 4.424], [2.55, 1.51, 1.546], [8.315, 7.213, 7.489], [10.402, 6.73, 5.637], [2.447, 4.971, 3.822], [10.674, 8.936, 3.802], [0.456, 8.092, 10.311], [8.082, 10.69, 5.611], [10.23, 11.138, 8.704], [4.564, 7.502, 4.591], [2.541, 7.642, 8.615], [1.011, 1.418, 7.175], [1.659, 1.886, 10.263], [11.045, 0.015, 11.241], [6.802, 6.087, 9.645], [6.388, 2.448, 9.517], [5.875, 4.412, 11.159], [8.611, 4.232, 10.335], [1.579, 10.403, 8.486], [4.108, 1.184, 10.337], [10.699, 2.475, 9.107], [5.897, 0.643, 4.483], [7.249, 4.304, 3.951], [7.597, 9.133, 1.004], [8.677, 1.47, 10.699], [8.092, 3.314, 1.622], [6.061, 6.785, 1.297], [8.384, 1.85, 4.091], [1.673, 9.574, 1.964], [4.103, 10.583, 1.091], [10.981, 5.977, 0.371], [2.653, 9.035, 6.302], [8.417, 7.263, 3.608], [1.185, 4.209, 1.601], [9.517, 1.507, 6.618], [2.084, 6.9, 1.35], [4.093, 6.29, 10.566], [6.969, 10.143, 8.072], [6.417, 8.711, 3.186], [11.004, 6.027, 3.173], [11.286, 11.189, 2.741], [6.377, 5.756, 6.017], [5.493, 9.748, 5.807], [11.005, 10.52, 6.1], [5.765, 2.04, 1.187], [2.792, 6.131, 6.186], [5.663, 7.572, 7.659], [11.067, 2.158, 4.716], [10.763, 2.833, 0.361], [8.692, 6.74, 1.045], [8.794, 0.046, 1.792], [1.842, 7.938, 4.016], [1.788, 3.762, 8.386], [10.622, 5.62, 8.233], [9.286, 4.052, 5.585], [7.074, 4.44, 7.96], [2.214, 3.216, 5.827], [4.408, 3.98, 6.847]], "Te": [[6.964, 10.796, 1.6], [3.43, 8.857, 1.63], [2.168, 6.979, 10.411], [2.782, 2.347, 7.467], [2.481, 3.367, 2.692], [10.241, 7.217, 7.484], [2.628, 0.432, 0.037], [6.497, 11.262, 6.459], [8.974, 3.605, 3.654], [6.288, 8.151, 5.013], [4.018, 0.677, 4.223], [9.703, 0.49, 4.912], [10.73, 3.041, 6.406], [5.827, 3.922, 1.671], [0.716, 3.509, 10.081], [6.166, 3.868, 5.754], [1.118, 9.834, 3.832], [10.019, 7.545, 11.069]]}}, "structure_relaxed_by_dft": {"cubic_cell_side_angstrom": 11.433, "positions_angstrom": {"Ge": [[10.597, 10.734, 1.459], [5.92, 9.033, 8.747], [0.381, 11.319, 7.717], [3.362, 4.616, 5.427], [3.03, 7.654, 5.375], [6.977, 4.205, 9.93], [2.911, 9.359, 8.09], [5.766, 6.961, 11.007], [7.612, 7.795, 2.025], [5.68, 1.541, 11.088], [9.124, 2.933, 0.146], [10.216, 7.325, 4.043], [6.938, 6.189, 7.846], [10.717, 1.213, 10.278], [0.69, 6.042, 1.771]], "O": [[3.764, 4.112, 1.572], [10.457, 8.975, 1.26], [6.099, 8.618, 10.428], [3.693, 10.295, 3.823], [4.475, 10.018, 8.521], [6.641, 0.075, 11.386], [3.462, 0.661, 6.025], [2.947, 8.88, 11.243], [4.866, 4.183, 4.4], [2.37, 1.67, 1.346], [8.459, 7.113, 7.712], [10.365, 6.695, 5.683], [2.453, 4.95, 3.854], [10.833, 8.958, 3.96], [0.465, 8.241, 10.447], [8.157, 10.852, 5.685], [10.638, 0.006, 8.974], [4.662, 7.539, 4.672], [2.606, 7.81, 8.793], [1.041, 1.47, 7.193], [1.291, 1.794, 10.144], [11.356, 0.035, 0.098], [6.81, 6.118, 9.79], [6.457, 2.472, 9.853], [5.808, 4.51, 11.348], [8.597, 4.268, 10.579], [1.816, 10.644, 8.491], [4.051, 1.303, 10.492], [10.733, 2.775, 8.995], [5.88, 0.701, 4.684], [7.325, 4.236, 3.901], [7.687, 9.352, 1.08], [8.976, 1.384, 10.725], [8.22, 3.116, 1.647], [6.161, 6.935, 1.318], [8.495, 1.762, 4.114], [1.676, 9.683, 2.084], [3.977, 10.861, 1.119], [11.062, 6.137, 0.341], [2.735, 9.051, 6.376], [8.511, 7.383, 3.608], [1.081, 4.305, 1.618], [9.627, 1.503, 6.709], [2.047, 7.035, 1.376], [4.119, 6.521, 10.803], [7.151, 10.081, 8.073], [6.482, 8.803, 3.245], [11.105, 6.101, 3.182], [11.415, 11.22, 2.931], [6.575, 5.741, 6.069], [5.608, 9.815, 5.838], [11.156, 10.646, 6.26], [5.626, 2.161, 1.348], [2.862, 6.132, 6.2], [5.777, 7.567, 7.729], [11.132, 2.118, 4.785], [10.891, 2.805, 0.118], [8.785, 6.951, 1.005], [9.009, 0.092, 1.793], [1.895, 7.986, 4.085], [1.946, 3.751, 8.359], [10.835, 5.538, 8.194], [9.296, 3.982, 5.593], [7.048, 4.41, 8.139], [2.319, 3.18, 5.789], [4.52, 3.994, 6.806]], "Te": [[7.187, 11.031, 1.717], [3.452, 9.105, 1.671], [2.199, 7.181, 10.597], [2.818, 2.24, 7.381], [2.348, 3.416, 2.679], [10.354, 7.153, 7.537], [2.539, 0.472, 11.394], [6.588, 11.295, 6.592], [9.024, 3.507, 3.594], [6.374, 8.223, 5.05], [4.055, 0.647, 4.234], [9.829, 0.479, 5.03], [10.757, 3.079, 6.437], [5.693, 4.053, 1.732], [0.729, 3.666, 9.863], [6.25, 3.889, 5.747], [1.122, 9.86, 3.961], [10.147, 7.747, 11.217]]}}, "run_times": ["melt and quench on the learned potential PET-MAD-S 1.6 (with VASP's single points, to correct its pressure), 6 runs (99 to 102 atoms): 7,467 to 15,627 s each on 4 vCPUs (AMD EPYC).", "r²SCAN+rVV10 relaxation in VASP, 6 runs (99 to 102 atoms): 742 to 2,807 s each on 16 vCPUs (AMD EPYC, Intel Xeon).", "r²SCAN response to a field in VASP, 4 runs (99 to 102 atoms): 925 to 3,418 s each on 16 vCPUs (AMD EPYC, Intel Xeon).", "r²SCAN response to a field in VASP (again, by damped steps, as the Born charges had missed their sum rule), 2 runs (99 atoms): 4,081 to 5,340 s each on 16 vCPUs (AMD EPYC).", "r²SCAN+rVV10 force constants in VASP, 4 runs (99 to 102 atoms): 868 to 1,485 s each on 16 vCPUs (AMD EPYC, Intel Xeon).", "r²SCAN+rVV10 elastic constants in VASP, 6 runs (99 to 102 atoms): 1,351 to 2,313 s each on 16 vCPUs (AMD EPYC, Intel Xeon).", "HSE06 levels in VASP, 4 runs (99 to 102 atoms): 236 to 405 s each on 16 vCPUs (AMD EPYC, Intel Xeon).", "r²SCAN optical spectrum in VASP, 4 runs (99 to 102 atoms): 510 to 760 s each on 16 vCPUs (Intel Xeon)."]}